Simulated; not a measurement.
{"formula": "Ta3Se2S4", "space_group": "P3m1", "property": "relaxed structure and formation energy", "method": {"name": "r²SCAN+rVV10", "program": "dft", "known_error": "On layered crystals in our tests, it missed measured formation enthalpies by 0.08 eV per atom and volumes by 1.9% on average. Its competing phases and elements may have used any of our builds. Put on one zero, their energies agreed within 0.13 meV per atom in nine of ten, but about one magnetic run in fifty ended in another state."}, "notes": ["A learned potential took the relaxation's first steps, and DFT finished it. No distortion of lower symmetry was looked for, except any that an order of spins or orbitals brings, so the crystal may be unstable against one.", "The values with spin–orbit coupling rest on a further run, with no atom moved and the spins started along c. All the others leave it out.", "The hull is built from a list of measured and predicted phases of these elements, in the same method. Most of those were relaxed by a learned potential and then loosely by DFT, which in a few left the potential's cell as it was.", "In our tests the cohesive energies of 22 transition metals missed by 0.4 eV per atom on average, and a compound carries its elements' errors in proportion.", "The states at the Fermi level are averaged over about 0.1 eV.", "A label such as Ta1 counts that element's sites, in the structure's order.", "The formation energy is relative to bcc Ta, trigonal Se and orthorhombic S₈.", "Our list of phases has no other structure of this formula, so none was compared.", "The magnetic orders were compared without spin–orbit coupling, which is strong on Ta, and can change which is lowest."], "caution": "Some of these results are doubtful; see the notes after them.", "structure": {"cell": {"a": 3.367, "c": 19.344}, "sites": [["Ta", "1a", 0, 0, 0], ["Ta", "1a", 0, 0, 0.3548], ["Ta", "1b", "1/3", "2/3", 0.6716], ["Se", "1b", "1/3", "2/3", 0.0876], ["Se", "1b", "1/3", "2/3", 0.9124], ["S", "1a", 0, 0, 0.592], ["S", "1a", 0, 0, 0.7516], ["S", "1b", "1/3", "2/3", 0.275], ["S", "1b", "1/3", "2/3", 0.4345]], "relaxed_in": "r²SCAN+rVV10", "before_relaxation": {"source": "a calculated one from the Alexandria database", "space_group": "P3m1", "cell": {"a": 3.383, "c": 21.18}, "sites": [["Ta", "1a", 0, 0, 0], ["Ta", "1a", 0, 0, 0.3494], ["Ta", "1b", "1/3", "2/3", 0.6713], ["Se", "1b", "1/3", "2/3", 0.0808], ["Se", "1b", "1/3", "2/3", 0.9193], ["S", "1a", 0, 0, 0.5982], ["S", "1a", 0, 0, 0.7446], ["S", "1b", "1/3", "2/3", 0.2761], ["S", "1b", "1/3", "2/3", 0.4225]]}}, "values": {"formation_energy_eV_per_atom": -1.1, "energy_above_hull_meV_per_atom": 23, "cohesive_energy_eV_per_atom": 5.85, "band_gap_eV": 0.0, "states_at_fermi_level_per_eV_per_atom": 0.48, "unenhanced_sommerfeld_coefficient_mJ_per_K2_per_mol_of_atoms": 1.13, "density_g_per_cm3": 7.25, "volume_Å3_per_atom": 21.1, "magnetic_order": "ferromagnetic", "kind_of_order_is_decided_in_this_method": false, "net_moment_μB_per_formula_unit": 2.14, "formation_energy_with_spin_orbit_eV_per_atom": -1.097, "band_gap_with_spin_orbit_eV": 0.0, "states_at_fermi_level_with_spin_orbit_per_eV_per_atom": 0.51, "dimensions_of_bonding": 2, "is_polar": true, "nearest_neighbours_Å": {"Ta–S": 2.48, "Ta–Se": 2.58}, "neighbours": {"Ta1": "6 Se at 2.58 Å and 6 Ta at 3.37 Å [TaSe₆ trigonal prism]", "Ta2 and Ta3": "6 S at 2.48 Å and 6 Ta at 3.37 Å [TaS₆ trigonal prism]", "Se1 and Se2": "3 Ta at 2.58 Å", "S1, S2, S3 and S4": "3 Ta at 2.48 Å"}, "lowest_mixture_of_other_formulas": [{"formula": "Ta27S50", "space_group": "P1", "share_of_atoms": 0.684, "formation_energy_eV_per_atom": -1.245, "structure_is_from": "the Materials Project"}, {"formula": "TaSe2", "space_group": "P6_3/mmc", "share_of_atoms": 0.173, "formation_energy_eV_per_atom": -0.938, "structure_is_from": "the Materials Project"}, {"formula": "TaSe3", "space_group": "P2_1/m", "share_of_atoms": 0.142, "formation_energy_eV_per_atom": -0.762, "structure_is_from": "the Materials Project"}], "energy_above_that_mixture_meV_per_atom": 23}, "notes_on_the_results": {"notes": ["Through its 6 Se, Ta1 shares edges with 6 Ta. Through their 6 S, Ta2 and Ta3 each share edges with 6 Ta.", "The strongest bonds, judged by their lengths, form layers, and the shortest contact between those is S–S at 3.61 Å.", "The magnetic order is undecided, since the lowest states are too close to rank with confidence. DFT often gives a metal weak moments that the real one lacks, so this one's may not be real."]}, "run_times": {"relaxation_and_ground_state": ["The learned potential PET-MAD, first guess at the structure, which DFT may not use (9 atoms): 13 s on 4 vCPUs (AMD EPYC).", "r²SCAN+rVV10 single point, 12 runs (9 atoms): from 11 s (225 k-points, light settings) to 24 s (225 k-points, spin-polarised, light settings) on 4 vCPUs (AMD EPYC), summing to 4.0 min.", "r²SCAN+rVV10 single point, 16 runs (spin-polarised, light settings): from 9 s (18 atoms, 121 k-points) to 53 s (36 atoms, 72 k-points) on 16 vCPUs (AMD EPYC), summing to 5.2 min.", "r²SCAN+rVV10 relaxation, 5 runs (spin-polarised): from 19 s (9 atoms, 242 k-points, 6 steps) to 49 s (18 atoms, 225 k-points, 4 steps) on 16 vCPUs (AMD EPYC), summing to 2.5 min.", "r²SCAN+rVV10 single point with band energies, 3 runs (9 atoms, 450 k-points, spin-polarised): from 16 s (bands at 24 k-points) to 33 s (bands at 161 k-points) on 16 vCPUs (AMD EPYC), summing to 72 s.", "r²SCAN+rVV10 single point with density of states (9 atoms, 144 k-points, 1,152-point k-mesh for the density of states, spin-polarised): 21 s on 16 vCPUs (AMD EPYC).", "r²SCAN+rVV10+SOC single point with density of states (9 atoms, 144 k-points, 1,152-point k-mesh for the density of states): 47 s on 16 vCPUs (AMD EPYC).", "Together these used 3.0 vCPU-hours."]}}